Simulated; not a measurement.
{"formula": "RbNdSeS", "space_group": "R3m", "property": "band gap", "method": {"name": "HSE06, without phonons or spin–orbit coupling", "program": "our DFT code", "known_error": "In our tests on six semiconductors with 4f electrons in the core, HSE06's gap was narrower than the measured one, mostly an edge of absorption, by 0.35 eV on average and by up to 0.6."}, "notes": ["Real 4f levels can lie within the gap, and absorb light below it.", "Coordinates of k are in the reciprocal axes of the conventional cell.", "The remaining notes are on the crystal's structure and ground state.", "Nd is calculated as trivalent, with its 4f electrons held in the core, so their moment and levels are left out. Its PAW file is pslibrary's, regenerated with an added f projector that was set by agreement with VASP."], "structure": {"cell": {"a": 4.261, "c": 23.33}, "sites": [["Rb", "3a", 0, 0, 0], ["Nd", "3a", 0, 0, 0.4949], ["Se", "3a", 0, 0, 0.2326], ["S", "3a", 0, 0, 0.7647]], "relaxed_in": "r²SCAN+rVV10", "starting_structure": "a calculated one from the Open Quantum Materials Database"}, "values": {"band_gap_eV": 2.8, "gap_type": "indirect", "valence_top_at": "Γ", "conduction_bottom_at": "zone-boundary point k = (0, 0.5, 1)", "least_direct_gap_eV": 3.37, "least_direct_gap_at": "zone-boundary point k = (0, 0.5, 1)"}, "ground_state": {"method": "r²SCAN+rVV10", "program": "our DFT code", "energy_above_hull_meV_per_atom": 4, "band_gap_eV": 2.28, "magnetic_order_without_4f_moments": "none"}, "run_times": {"this_property": ["Our DFT code, HSE06 single point with band energies (4 atoms, 81 k-points, bands at 3 k-points): 93 s on 16 vCPUs (Intel Xeon)."]}}